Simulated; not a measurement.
{"formula": "CaPd3Al5", "space_group": "Cmcm", "property": "electric field gradients and quadrupole couplings", "method": {"name": "r²SCAN", "program": "our DFT code", "known_error": "In our tests on 74 crystals, 83 quadrupole couplings of various elements lay typically 10% from the measured ones, and within 25% four times in five, though small ones can be far off."}, "notes": ["The gradients are for atoms at rest. Vzz is the tensor's principal value of largest size. A coupling is the size of eQVzz/h, for the isotope's tabulated quadrupole moment Q (Stone, IAEA, INDC(NDS)-0833, 2021). A site's number counts its element's sites in the structure's order."], "caution": "Some of these results are doubtful; see the notes after them.", "values": {"sites": {"Ca": {"Vzz_1e21_V_per_m2": 1.21, "asymmetry": 0.32, "isotope": "43Ca", "quadrupole_coupling_size_MHz": 1.19, "highest_NQR_line_MHz": 0.253}, "Pd1": {"Vzz_1e21_V_per_m2": 5.82, "asymmetry": 0.52, "isotope": "105Pd", "quadrupole_coupling_size_MHz": 93.0, "highest_NQR_line_MHz": 26.6}, "Pd2": {"Vzz_1e21_V_per_m2": -3.77, "asymmetry": 0.81, "isotope": "105Pd", "quadrupole_coupling_size_MHz": 60.2, "highest_NQR_line_MHz": 16.4}, "Al1": {"Vzz_1e21_V_per_m2": 4.4, "asymmetry": 0.32, "Vzz_axis": "at 88° to its shortest bond (to Pd)", "isotope": "27Al", "quadrupole_coupling_size_MHz": 15.6, "highest_NQR_line_MHz": 4.59}, "Al2": {"Vzz_1e21_V_per_m2": -1.88, "asymmetry": 0.49, "Vzz_axis": "towards a neighbouring Pd", "isotope": "27Al", "quadrupole_coupling_size_MHz": 6.66, "highest_NQR_line_MHz": 1.92}, "Al3": {"Vzz_1e21_V_per_m2": -2.04, "asymmetry": 0.52, "Vzz_axis": "at 36° to its shortest bond (to Pd)", "isotope": "27Al", "quadrupole_coupling_size_MHz": 7.25, "highest_NQR_line_MHz": 2.07}}}, "structure": {"cell": {"a": 4.071, "b": 12.836, "c": 12.62}, "sites": [["Ca", "4c", 0, 0.154, 0.25], ["Pd", "4c", 0, 0.8645, 0.25], ["Pd", "8f", 0, 0.3932, 0.5455], ["Al", "4a", 0, 0, 0], ["Al", "8f", 0, 0.2021, 0.5587], ["Al", "8f", 0, 0.4333, 0.148]], "relaxed_in": "r²SCAN", "starting_structure": "a calculated one from the Alexandria database"}, "ground_state": {"method": "r²SCAN", "program": "our DFT code", "energy_above_hull_meV_per_atom": 95, "magnetic_order": "none"}, "notes_on_the_results": {"notes": ["By Löwdin's projections, Al1's p orbital along the axis of Vzz holds 0.58 electrons, and the two across it 0.81 each on average; Al2's p orbital along the axis of Vzz holds 0.80 electrons, and the two across it 0.75 each on average; Al3's p orbital along the axis of Vzz holds 0.81 electrons, and the two across it 0.74 each on average. These counts move charge from anions to cations, so they compare only between sites with like neighbours, and to about 0.03 electron. In our tests such counts followed large changes of a gradient, but not always those of about 10%.", "The gradient at Pd1 and Pd2 is what is left of large parts that cancel. In our repeats of gradients over 0.3 × 10²¹ V/m² that passed our other checks, our DFT code's and VASP's sizes differed by over a quarter at 3 of 36 sites of Pd and 12 of 55 of Pt.", "At Ca, Pd1 and Pd2, a coarser mesh of k-points may change the gradient by up to a quarter, or by 0.04 × 10²¹ V/m² where it is small.", "Where the asymmetry is near 1, Vzz's sign and axis say little."]}, "run_times": {"this_property": ["Our DFT code, r²SCAN single point with electric field gradients, 2 runs (18 atoms): 15 s (288 k-points) and 29 s (640 k-points) on 16 vCPUs (Intel Xeon).", "Our DFT code, r²SCAN single point (18 atoms, 288 k-points): 13 s on 16 vCPUs (AMD EPYC).", "Together these used 15 vCPU-minutes."]}}